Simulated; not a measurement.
{"formula": "NaHgIF2", "space_group": "P2_1/m", "property": "spin–orbit splittings at the band edges", "method": {"name": "r²SCAN with spin–orbit coupling", "program": "dft", "known_error": "In our tests on 11 semiconductors with no atom heavier than tellurium, r²SCAN's split-off energies were typically 5% under the measured ones (in Carrier and Wei, arXiv:cond-mat/0403409), while its gaps are usually too narrow, and its spin splittings have had only one test against measurement (Sakano et al., arXiv:1205.3005)."}, "notes": ["The bands, and so the gap, were made self-consistent with spin–orbit coupling, with no atom moved.", "The crystal has an inversion, which with time reversal keeps every level twofold, so no band's spins are split.", "The remaining notes are on the crystal's structure and ground state.", "The gap of a halide in r²SCAN+rVV10 is typically 25 to 35% too narrow, by our tests.", "With spin–orbit coupling a gap in r²SCAN+rVV10 is usually too narrow, so it needn't be nearer the real one than the gap without."], "structure": {"cell": {"a": 6.429, "b": 4.366, "c": 7.677, "beta": 102.48}, "sites": [["Na", "2e", 0.1248, 0.25, 0.4053], ["Hg", "2e", 0.193, 0.25, 0.9093], ["I", "2e", 0.5229, 0.25, 0.7565], ["F", "2e", 0.9452, 0.25, 0.6236], ["F", "2e", 0.9974, 0.25, 0.1086]], "relaxed_in": "r²SCAN+rVV10", "starting_structure": "a calculated one from the Alexandria database"}, "values": {"r²SCAN_gap_without_the_coupling_eV": 2.12, "r²SCAN_gap_with_the_coupling_eV": 1.86, "valence_top_at": "Γ", "conduction_bottom_at": "Γ", "valence_spin_splitting_meV": 0, "valence_spin_splitting_coefficient_α_eV_Å": 0, "conduction_spin_splitting_meV": 0, "conduction_spin_splitting_coefficient_α_eV_Å": 0}, "ground_state": {"method": "r²SCAN+rVV10", "program": "dft", "energy_above_hull_meV_per_atom": 44, "magnetic_order": "none"}, "notes_on_the_results": {"notes": ["Without the coupling, the valence edge at Γ has three levels within 316 meV. With it, the second pair of levels there lies 392 meV lower than the first, and the third 612 meV lower. The closest fit to one threefold level has a split-off energy of 449 meV, with the reverse of the coupling's sign in p orbitals. That doesn't count as a value, since levels so far apart may be unrelated, and fit by chance.", "Without the coupling, the conduction edge isn't a threefold level that lies clear of the other bands, so it gets no split-off energy."]}, "run_times": {"this_property": ["r²SCAN single point, 2 runs (10 atoms): 8 s (50 k-points) and 18 s (180 k-points) on 4 vCPUs (Intel Xeon).", "r²SCAN single point with band energies (10 atoms, 50 k-points, bands at 98 k-points): 9 s on 16 vCPUs (Intel Xeon).", "r²SCAN single point with band energies (10 atoms, 50 k-points, bands at 5 k-points): 8 s on 4 vCPUs (Intel Xeon).", "r²SCAN+SOC single point with band energies (10 atoms, 50 k-points, with a search for the band edges over many further k-points): 18 s on 16 vCPUs (Intel Xeon).", "Together these used 9.5 vCPU-minutes."]}}